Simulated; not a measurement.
{"formula": "Ti3O3N2", "space_group": "Cm", "property": "effective masses", "method": {"name": "r²SCAN without spin–orbit coupling or phonons, as the bare bands' conductivity masses, averaged over each edge's carriers at 300 K", "program": "The DFT code and BoltzTraP2 26.3.1", "known_error": "In our tests against HSE06 with spin–orbit coupling, r²SCAN's mean masses were 8% off for the electrons of 12 semiconductors and 13% off for the holes of nine, which were mostly too light."}, "notes": ["A carrier's mass is the harmonic mean over directions.", "The distance to the next band is the least at one k-point, among the states within 0.1 eV of the edge.", "Coordinates of k are in the reciprocal axes of the conventional cell.", "The remaining notes are on the crystal's structure and ground state.", "The gap in r²SCAN is typically 20 to 30% too narrow, by our tests."], "structure": {"cell": {"a": 9.694, "b": 3.821, "c": 9.836, "beta": 90.53}, "sites": [["Ti", "2a", 0, 0, 0], ["Ti", "2a", 0.0014, 0, 0.3748], ["Ti", "2a", 0.0543, 0, 0.6832], ["Ti", "2a", 0.6549, 0, 0.1916], ["Ti", "2a", 0.7138, 0, 0.4907], ["Ti", "2a", 0.7195, 0, 0.8739], ["O", "2a", 0.5389, 0, 0.0047], ["O", "2a", 0.6077, 0, 0.6855], ["O", "2a", 0.807, 0, 0.0492], ["O", "2a", 0.8089, 0, 0.3159], ["O", "2a", 0.8961, 0, 0.8117], ["O", "2a", 0.9017, 0, 0.5518], ["N", "2a", 0.0918, 0, 0.1791], ["N", "2a", 0.1591, 0, 0.8622], ["N", "2a", 0.1647, 0, 0.5137], ["N", "2a", 0.5487, 0, 0.3611]], "relaxed_in": "r²SCAN", "starting_structure": "a calculated one from the Alexandria database"}, "values": {"electron_mass_mₑ": 1.0, "electron_masses_by_direction_mₑ": {"along b": 0.46, "at 11° from the normal to the ab plane": 1.7, "at 11° from a": 7.1}, "electron_density_of_states_mass_mₑ": 1.6, "effective_density_of_conduction_states_at_300_K_per_cm3": 5.3e+19, "conduction_bottom_at": "zone-boundary point k = (1, 0, 0)", "distance_to_the_next_conduction_band_eV": 0.31, "hole_mass_mₑ": 2.0, "hole_masses_by_direction_mₑ": {"along b": 1.4, "at 6° from the normal to the ab plane": 2.0, "at 6° from a": 4.2}, "hole_density_of_states_mass_mₑ": 3.2, "effective_density_of_valence_states_at_300_K_per_cm3": 1.4e+20, "valence_top_at": "Γ", "distance_to_the_next_valence_band_eV": 0.05}, "ground_state": {"method": "r²SCAN", "program": "dft", "energy_above_hull_meV_per_atom": 10, "magnetic_order": "none"}, "run_times": {"this_property": ["r²SCAN single point with band energies, 5 runs (16 atoms, 48 k-points): from 11 s (bands at 91 k-points) to 17 s (bands at 320 k-points) on 16 vCPUs (AMD EPYC), summing to 65 s.", "BoltzTraP2, band interpolation and Boltzmann transport (16 atoms, 5 bands, 612 irreducible k-points): 6 s on 4 vCPUs (AMD EPYC).", "Together these used 18 vCPU-minutes."]}}